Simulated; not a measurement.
{"formula": "NaH4F5", "space_group": "I4_1/a", "property": "relaxed structure and formation energy", "method": {"name": "r²SCAN", "program": "dft", "known_error": "On oxides and halides in our tests, it missed measured formation enthalpies by 0.07 eV per atom and volumes by 1% on average. Its competing phases and elements may have used any of our builds. Put on one zero, their energies agreed within 0.13 meV per atom in nine of ten, but about one magnetic run in fifty ended in another state."}, "notes": ["The hull is built from a list of measured and predicted phases of these elements, in the same method. Most of those were relaxed by a learned potential and then loosely by DFT, which in a few left the potential's cell as it was.", "The formation energy leaves out zero-point energy, which matters with so much hydrogen.", "A label such as F1 counts that element's sites, in the structure's order.", "The formation energy is relative to bcc Na, H₂ molecules and F₂ molecules.", "Our list of phases has no other structure of this formula, so none was compared.", "The gap of a halide in r²SCAN is typically 25 to 35% too narrow, by our tests."], "values": {"formation_energy_eV_per_atom": -1.967, "energy_above_hull_meV_per_atom": 0, "cohesive_energy_eV_per_atom": 3.45, "band_gap_eV": 8.38, "gap_is_direct": true, "least_direct_gap_eV": 8.38, "density_g_per_cm3": 1.99, "volume_Å3_per_atom": 10.17, "magnetic_order": "none", "dimensions_of_bonding": 3, "is_polar": false, "nearest_neighbours_Å": {"H–F": 0.97, "Na–F": 2.43}, "neighbours": {"Na": "8 F (4 at 2.43 and 4 at 2.47 Å)", "H": "1 F at 0.97 Å, facing 1 F at 1.46 Å (F–H···F 179°)", "F1": "4 H at 1.46 Å", "F2": "1 H at 0.97 Å and 2 Na at 2.43 and 2.47 Å (Na–F–Na 115°)"}, "lowest_mixture_of_other_formulas": [{"formula": "NaH3F4", "space_group": "R-3c", "share_of_atoms": 0.8, "formation_energy_eV_per_atom": -2.042, "structure_is_by_analogy": true}, {"formula": "HF", "space_group": "Cmc2_1", "share_of_atoms": 0.2, "formation_energy_eV_per_atom": -1.647, "structure_is_from": "our own calculations"}], "energy_above_that_mixture_meV_per_atom": -4}, "structure": {"origin_choice": 2, "cell": {"a": 5.938, "c": 11.539}, "sites": [["Na", "4a", 0, 0.25, 0.125], ["H", "16f", 0.1219, 0.0775, 0.6889], ["F", "4b", 0, 0.25, 0.625], ["F", "16f", 0.2126, 0.0442, 0.9801]], "relaxed_in": "r²SCAN", "before_relaxation": {"source": "a calculated one from the Open Quantum Materials Database", "space_group": "I4_1/a", "origin_choice": 2, "cell": {"a": 5.633, "c": 10.832}, "sites": [["Na", "4a", 0, 0.25, 0.125], ["H", "16f", 0.1291, 0.087, 0.6916], ["F", "4b", 0, 0.25, 0.625], ["F", "16f", 0.2223, 0.0248, 0.9892]]}}, "notes_on_the_results": {"notes": ["DFT reaches this structure both by itself and after a learned potential has taken the relaxation's first steps. No distortion of lower symmetry was looked for, except any that an order of spins or orbitals brings, so the crystal may be unstable against one.", "Through its 8 F, Na shares edges with 4 Na.", "The relaxed crystal is itself among the listed phases, one from OQMD.", "No moments survive from a start with parallel spins.", "The band gap is direct, at Γ."]}, "run_times": {"relaxation_and_ground_state": ["The learned potential PET-MAD, first guess at the structure, which DFT may not use (20 atoms): 18 s on 4 vCPUs (AMD EPYC).", "r²SCAN single point, 2 runs (20 atoms, 4×4×4 k-mesh, spin-polarised): 13 to 16 s each on 4 vCPUs (Intel Xeon).", "r²SCAN relaxation, 2 runs (20 atoms): 8 s (4×4×4 k-mesh, 9 steps) and 9 s (200 k-points, 2 steps) on 16 vCPUs (Intel Xeon).", "r²SCAN relaxation, 2 runs (20 atoms, 32 k-points): 11 s (5 steps) and 13 s (7 steps) on 4 vCPUs (Intel Xeon).", "r²SCAN single point with band energies (20 atoms, 4×4×4 k-mesh, bands at 62 k-points): 5 s on 16 vCPUs (AMD EPYC).", "r²SCAN single point with band energies (20 atoms, 4×4×4 k-mesh, bands at 16 k-points): 15 s on 4 vCPUs (Intel Xeon).", "Together these used 12 vCPU-minutes."]}}